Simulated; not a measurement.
{"formula": "BaYAgTe3", "space_group": "Cmcm", "property": "point defect", "of": {"defect": "K on Ba's site"}, "method": {"name": "HSE06 supercell at one k-point, with the atoms held where r²SCAN+rVV10 left them after a search in PBEsol, and corrected for its size", "program": "VASP 6.6.1, with our DFT code for the band gap and the permittivities, and pydefect 0.10.1 for the correction", "known_error": "Only two deep acceptors' levels were checked, which were 0.06 and 0.13 eV deeper than measured."}, "notes": ["Charges from +1 to −1 were calculated, in a supercell of 48 atoms whose images lie 10.1 Å apart. There, at one mean-value k-point, away from Γ, VASP relaxed eight defect structures with PBEsol, and then, with r²SCAN+rVV10, the best at each charge that the defect held. A relaxation stops, often at its first step in the second functional, once it is predicted to gain under 4 meV more in the first or 8 meV in the second, and that gain is counted. One that runs out of steps may have up to 50 meV left. The size correction (after Kumagai and Oba) uses a static permittivity of 13.5 to 16.9 by axis.", "Only the nearest neighbours are listed, so longer bonds may be left out.", "A shallow level's depth isn't the hybrid's own, since the model takes its mass and permittivity from the study in r²SCAN.", "The remaining notes are on the crystal's structure and ground state.", "r²SCAN+rVV10 puts Cu's and Ag's filled d levels too high, so such a compound's gap is typically 0.6 to 1.1 eV too narrow, and can close.", "With spin–orbit coupling a gap in r²SCAN+rVV10 is usually too narrow, so it needn't be nearer the real one than the gap without."], "caution": "Some of these results are doubtful; see the notes after them.", "structure": {"cell": {"a": 4.505, "b": 14.955, "c": 11.417}, "sites": [["Ag", "4c", 0, 0.4683, 0.25], ["Ba", "4c", 0, 0.7551, 0.25], ["Y", "4a", 0, 0, 0], ["Te", "4c", 0, 0.0797, 0.25], ["Te", "8f", 0, 0.3608, 0.0509]], "relaxed_in": "r²SCAN+rVV10", "starting_structure": "a measured one from the Crystallography Open Database"}, "values": {"host_band_gap_eV": 1.36, "stable_charges": [0, -1], "transition_levels": [{"charges": "0/-1", "above_valence_band_eV": 0.02, "below_conduction_band_eV": 1.34, "kind": "shallow acceptor"}]}, "ground_state": {"method": "r²SCAN+rVV10", "program": "our DFT code", "energy_above_hull_meV_per_atom": 0, "magnetic_order": "none"}, "notes_on_the_results": {"notes": ["VASP then ran HSE06 on two of the defect's structures and on the perfect cell, with the atoms held. Those are the states that were stable in r²SCAN or might become so, and the hybrid hasn't tested any other charge. The valence-band top is the perfect cell's highest level, moved by r²SCAN's step from its k-point to the true top, and the gap of 1.4 eV is HSE06's by our DFT code. These values leave out spin–orbit coupling, which narrows the ground state's gap by 0.23 eV.", "As the Fermi level rises through the gap, the defect's charge goes from 0 to −1. (0/−1) is shallow: no deeper state of its hole was found, and a hydrogen-like model with a calculated band mass of 0.39 free-electron masses binds it by roughly 0.022 eV. No positive state was found to be stable in the gap.", "Counting from the valence-band top, the study from r²SCAN+rVV10's energies, in the same gap, has (0/−1) shallow, about 0.022 eV from the valence-band top by a hydrogen-like model.", "At a charge of −1, it has 8 Te at 3.49 to 3.91 Å and 2 Ag at 3.87 Å, where Ba had 8 Te at 3.46 to 3.85 Å and 2 Ag at 3.90 Å.", "In HSE06 some of the charge is in a band at a charge of 0, so that state is left out.", "These further numbers aren't settled. A state at a charge of 0 isn't counted, since some of the charge is in a band. If it is counted, then by HSE06's own states, at 0 and −1, (0/−1) lies 0.07 eV inside the valence band. The energy of so spread a hole depends on the cell. At its one k-point, the perfect crystal's highest filled level lies 0.30 eV below the valence-band top, and the hole gains up to 0.09 eV by exchange with itself."]}, "run_times": {"this_property": ["Our DFT code, r²SCAN single point, 2 runs (12 atoms): 11 s (24 k-points) and 41 s (120 k-points) on 4 vCPUs.", "Our DFT code, r²SCAN single point with band energies (12 atoms, 24 k-points, bands at 49 k-points): 8 s on 16 vCPUs (AMD EPYC).", "Our DFT code, r²SCAN single point with band energies, 2 runs (12 atoms): 25 s (24 k-points, bands at 8 k-points) and 41 s (81 k-points, bands at 4 k-points) on 4 vCPUs (Intel Xeon).", "Our DFT code, HSE06 single point (12 atoms, 48 k-points): 76 s on 32 vCPUs (AMD EPYC).", "Our DFT code, r²SCAN DFPT Γ-point phonons, permittivity and Born charges with their ground state (12 atoms, 81 k-points, further k-points of its own for the field's response): 1.9 min on 16 vCPUs (AMD EPYC).", "pydefect, finite-size charge corrections, 8 runs: 2 to 3 s each on 4 vCPUs, summing to 17 s.", "Its runs, timed or not, include those on the perfect crystal, and the semilocal search for the defect's structures."]}}